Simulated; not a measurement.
{"formula": "Sr4Pd5PtP6", "space_group": "Immm", "property": "electric field gradients and quadrupole couplings", "method": {"name": "r²SCAN", "program": "dft", "known_error": "In our tests on 74 crystals, 83 quadrupole couplings of various elements lay typically 10% from the measured ones, and within 25% four times in five, though small ones can be far off."}, "notes": ["The gradients are for atoms at rest. Vzz is the tensor's principal value of largest size. A coupling is the size of eQVzz/h, for the isotope's tabulated quadrupole moment Q (Stone, IAEA, INDC(NDS)-0833, 2021). A site's number counts its element's sites in the structure's order.", "Spin–orbit coupling is left out, which can move the gradients at and beside Pt. In our tests it moved some heavy elements' by next to nothing, and Bi's in Bi₂Se₃ by over half."], "caution": "Some of these results are doubtful; see the notes after them.", "structure": {"cell": {"a": 4.232, "b": 4.191, "c": 34.386}, "sites": [["Sr", "4i", 0, 0, 0.3225], ["Sr", "4j", 0.5, 0, 0.4273], ["Pd", "2a", 0, 0, 0], ["Pd", "4j", 0.5, 0, 0.1098], ["Pd", "4j", 0.5, 0, 0.2495], ["Pt", "2c", 0.5, 0.5, 0], ["P", "4i", 0, 0, 0.1456], ["P", "4i", 0, 0, 0.2113], ["P", "4j", 0.5, 0, 0.0401]], "relaxed_in": "r²SCAN", "starting_structure": "a calculated one, made by putting other elements into a structure from the Materials Project or the Crystallography Open Database and relaxing it with the learned potential PET-OMat"}, "values": {"sites": {"Sr1": {"Vzz_1e21_V_per_m2": 1.62, "asymmetry": 0.33, "Vzz_axis": "along a", "isotope": "87Sr", "quadrupole_coupling_size_MHz": 11.9, "highest_NQR_line_MHz": 1.97}, "Sr2": {"Vzz_1e21_V_per_m2": 1.41, "asymmetry": 0.7, "Vzz_axis": "along a", "isotope": "87Sr", "quadrupole_coupling_size_MHz": 10.4, "highest_NQR_line_MHz": 1.67}, "Pd1": {"Vzz_1e21_V_per_m2": null}, "Pd2": {"Vzz_1e21_V_per_m2": null}, "Pd3": {"Vzz_1e21_V_per_m2": null}, "Pt": {"Vzz_1e21_V_per_m2": null}, "P1": {"Vzz_1e21_V_per_m2": 7.29, "asymmetry": 0.54}, "P2": {"Vzz_1e21_V_per_m2": 5.25, "asymmetry": 0.23}, "P3": {"Vzz_1e21_V_per_m2": 1.26, "asymmetry": 0.83}}}, "ground_state": {"method": "r²SCAN", "program": "dft", "energy_above_hull_meV_per_atom": 24, "magnetic_order": "none"}, "notes_on_the_results": {"notes": ["In 10²¹ V/m², Vzz comes out as +7.5 (asymmetry 0.18) at Pd1, +17.9 (asymmetry 0.09) at Pd2, +2.22 (asymmetry 0.53) at Pd3 and +5.79 (asymmetry 0.67) at Pt. That isn't given as a value, since it's what is left of large parts that cancel, on which our codes have disagreed.", "At P1, P2 and P3, a coarser mesh of k-points may change the gradient by up to a quarter, or by 0.04 × 10²¹ V/m² where it is small.", "Where the asymmetry is near 1, Vzz's sign and axis say little."]}, "run_times": {"this_property": ["r²SCAN single point with electric field gradients, 2 runs (16 atoms): 14 s (288 k-points) and 24 s (675 k-points) on 16 vCPUs (AMD EPYC)."]}}